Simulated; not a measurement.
{"formula": "Y2AgGa", "space_group": "Fm-3m", "property": "Bader charges", "method": {"name": "r²SCAN, with Bader's analysis of the density", "program": "our DFT code", "known_error": "In our tests on over 100 crystals, our DFT code's and VASP's mean charges of an element differed by 0.01 e in the median, and by about 0.3 e at most, in perchlorates, where our DFT code's match a calculation with all the electrons."}, "notes": ["A Bader charge is not an oxidation state: in a salt it's usually smaller, and in an alloy it also counts how the atoms share the space.", "Our own script averages the atoms' charges, and gives any maximum of the density on a bond between two like atoms of a non-metal or metalloid to those atoms.", "Electrons between the atoms, as in an electride, count as an atom's unless the density has a maximum there."], "structure": {"cell": {"a": 7.212}, "sites": [["Y", "8c", 0.25, 0.25, 0.25], ["Ag", "4a", 0, 0, 0], ["Ga", "4b", 0.5, 0.5, 0.5]], "relaxed_in": "r²SCAN", "starting_structure": "a calculated one from the Alexandria database"}, "values": {"mean_charges_e": {"Y": 1.57, "Ag": -1.41, "Ga": -1.73}, "mean_basin_volumes_Å3": {"Y": 17.1, "Ag": 28.9, "Ga": 30.7}}, "ground_state": {"method": "r²SCAN", "program": "our DFT code", "energy_above_hull_meV_per_atom": 22, "magnetic_order": "none"}, "run_times": {"this_property": ["Our DFT code, r²SCAN single point with Bader charges (4 atoms, 13×13×13 k-mesh): 8 s on 4 vCPUs (AMD EPYC)."]}}